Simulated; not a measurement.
{"formula": "Cu2Ga2TeS3", "space_group": "C2", "property": "point defect", "of": {"defect": "interstitial H"}, "method": {"name": "HSE06 supercell at one k-point, with the atoms held where r²SCAN left them after a search in PBEsol, and corrected for its size", "program": "VASP 6.6.1, with our DFT code for the band gap and the permittivities, and pydefect 0.10.1 for the correction", "known_error": "Hydrogen's levels were 0.09 eV from measured ones on average in eight semiconductors."}, "notes": ["Charges from +1 to −1 were calculated, in a supercell of 48 atoms whose images lie 10.3 Å apart. There, at one mean-value k-point, away from Γ, VASP relaxed 14 defect structures with PBEsol, and then, with r²SCAN, the best at each charge that the defect held. A relaxation stops, often at its first step in the second functional, once it is predicted to gain under 4 meV more in the first or 8 meV in the second, and that gain is counted. One that runs out of steps may have up to 50 meV left. The size correction (after Kumagai and Oba) uses a static permittivity of 10.7 to 11.6 by axis.", "Only its likeliest places were calculated, so a lower one may have been missed. Only the nearest neighbours are listed, so longer bonds may be left out.", "The remaining notes are on the crystal's structure and ground state.", "r²SCAN puts Cu's and Ag's filled d levels too high, so such a compound's gap is typically 0.6 to 1.1 eV too narrow, and can close."], "structure": {"cell": {"a": 12.141, "b": 5.484, "c": 5.513, "beta": 116.31}, "sites": [["Cu", "4c", 0.1382, 0, 0.8629], ["Ga", "4c", 0.1301, 0.5417, 0.3961], ["Te", "2a", 0, 0.2593, 0], ["S", "2b", 0, 0.78, 0.5], ["S", "4c", 0.25, 0.2769, 0.746]], "relaxed_in": "r²SCAN", "starting_structure": "a calculated one from the Open Quantum Materials Database"}, "values": {"host_band_gap_eV": 1.77, "stable_charges": [1, -1], "transition_levels": [{"charges": "+1/-1", "above_valence_band_eV": 0.97, "below_conduction_band_eV": 0.8}]}, "ground_state": {"method": "r²SCAN", "program": "our DFT code", "energy_above_hull_meV_per_atom": 42, "magnetic_order": "none"}, "notes_on_the_results": {"notes": ["VASP then ran HSE06 on three of the defect's structures and on the perfect cell, with the atoms held. Those are the states that were stable in r²SCAN or might become so, and the hybrid hasn't tested any other charge. The valence-band top is the perfect cell's highest level, moved by r²SCAN's step from its k-point to the true top, and the gap of 1.8 eV is HSE06's by our DFT code. These values leave out spin–orbit coupling, which narrows the ground state's gap by 0.02 eV.", "As the Fermi level rises through the gap, the defect's charge goes from +1 to −1. (+1/−1) lies 0.97 eV above the valence-band top and 0.80 eV below the conduction-band bottom. It takes more than one electron at once (negative U), and there the charge 0 lies 0.28 eV higher.", "Counting from the valence-band top, the study from r²SCAN's energies, in the same gap, has (+1/−1) at 0.98 eV.", "At a charge of +1, it has 1 S at 1.39 Å, and one Cu atom has moved 0.8 Å away from it. At a charge of −1, it has 1 Ga at 1.63 Å and 1 Cu at 1.78 Å."]}, "run_times": {"this_property": ["Our DFT code, r²SCAN single point (8 atoms, 60 k-points): 8 s on 4 vCPUs (AMD EPYC).", "Our DFT code, HSE06 single point with band energies (8 atoms, 5×5×5 k-mesh, bands at 3 k-points): 2.5 min on 16 vCPUs (AMD EPYC).", "Our DFT code, r²SCAN single point with band energies (8 atoms, 128 k-points, bands at 4 k-points): 13 s on 4 vCPUs (AMD EPYC).", "Our DFT code, r²SCAN DFPT Γ-point phonons, permittivity and Born charges with their ground state (8 atoms, 128 k-points, 432-point k-mesh for the density and further k-points of its own for the field's response): 2.4 min on 16 vCPUs (AMD EPYC).", "pydefect, finite-size charge corrections, 17 runs: 2 to 3 s each on 4 vCPUs (AMD EPYC), summing to 35 s.", "Its runs, timed or not, include those on the perfect crystal, and the semilocal search for the defect's structures."]}}